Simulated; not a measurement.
{"material": "amorphous SiO₂/largely crystalline HfO₂ with an oxide layer of 75% Te and 25% Sr", "family": "dipole layers between amorphous silica and largely crystalline hafnia", "design": {"dopant": "Sr", "codopant": "Te", "share": 75}, "added_cations_1e14_per_cm2": {"Sr": 1.81, "Te": 5.44}, "method": "Learned potentials made this structure. NEP89 quenched the two films, and PET-MAD relaxed them, and then, with every mass set to 25 u, melted the middle of the stack at 5000 K, held it at 3200 K for 4.5 ps, cooled it to 1400 K in 9 ps and then to 100 K, and relaxed it. r²SCAN at 500 eV (PAW, Γ point, dipole correction) then relaxed it for up to 12 steps, towards 0.12 eV/Å. Atoms tagged 0 stayed where the potentials put them, and those tagged 2 moved as one body. The undoped stacks' and crystalline oxides' values were calculated beforehand in the DFT code, with the same PAW files. A threshold shift is the vacuum step of a blank, which is the same stack with a layer of HfO₂, less this stack's.", "check_against_measurements": "This method missed its check: for six elements, differences between mean shifts were 0.32 V off, where 0.25 was allowed and predicting no change gives 0.44. That supports a large change's direction, and not its size. The other quantities are unchecked. Measured with Sr alone, in other stacks: the most negative of five caps of unknown dose (Kirsch et al., Applied Physics Letters, 2008), whose shifts were 0.25 to 0.6 V in size (Sivasubramani et al., VLSI Symposium 2007). No measured shift was compared for Te.", "limits": "There is no silicon channel, gate metal or fixed charge, and the layer was put at the interface by hand. The potentials have no explicit long-range electrostatics. PET-MAD's energies favour large dipoles more than r²SCAN's do, so it probably exaggerates differences between layers. The slab's free faces can set its gap. The melt's height is fixed by an assumed volume for each oxide, which the added thickness mostly repeats.", "note": "This is one small glass. Its step scatters from glass to glass by 0.6 to 1.2 V, depending on the layer, so only the mean of many is a prediction. A state's shares are as the DFT code divides it among the atoms, and another division would give other shares.", "zero_of_the_shifts": "The blank only adds HfO₂ to HfO₂, which should shift nothing, yet its vacuum step lies 0.26 ± 0.05 V from that of the stack with no layer, for an unknown cause. So the zero of these shifts is unsure by about that much, and those from the blank were mostly more negative than the measured ones.", "threshold_shift_of_all_cells_V": {"mean": -0.873, "standard_error": 0.079, "cells": 127, "mean_from_the_stack_with_no_layer": -0.61}, "r2SCAN": {"vacuum_step_hafnia_less_silica_eV": -2.168, "slab_gap_eV": 3.406, "highest_filled_state_shares": {"Si": 0.05, "O": 0.95, "Hf": 0.0, "Te": 0.01, "Sr": 0.0}, "lowest_empty_state_shares": {"Si": 0.01, "O": 0.45, "Hf": 0.21, "Te": 0.33, "Sr": 0.0}, "threshold_shift_V": 0.563, "largest_force_left_eV_per_angstrom": 0.094, "dopants": {"Sr": {"effective_coordination_number": 6.41, "oxygen_bond_angstrom": 2.62, "share_of_its_oxygens_on_Si": 0.17, "share_of_its_oxygens_on_Hf": 0.67}, "Te": {"effective_coordination_number": 3.41, "oxygen_bond_angstrom": 1.934, "share_of_its_oxygens_on_Si": 0.52, "share_of_its_oxygens_on_Hf": 0.33}}, "Si_O_Si_bridges": 40, "oxygens_on_one_Si": 17, "O_O_bonds": 0}, "structure_from_the_learned_potentials": {"cell_angstrom": [10.5, 10.5, 30.0], "elements": "Si Si O O Si O O Si O Si Si Si O O O O Si Si O O O O Si O O O O O Si O Si O O O O O Si O Si O Si O O O O O O O O O Si O Si Si Si Si O Si O O O O O Si Si O O O O O O Si O Hf O Hf O O O O O O O O O Hf O Hf Hf O O O O O O Hf Hf O Hf Hf O O O O O O Hf Hf O Hf Hf Hf O O Hf O Hf O O Hf O Hf O O Hf Hf O Hf O O O O O O Hf O O O O Hf O Hf O O O O O Te Sr O O Te O O Te Te O Sr O O O O O Te Te O", "tags": "0110000100011010001011010101101001010110101110000001011100011110110101012221211111212112122112121111211222211121222122222222121122211122112211111111111111111111111111", "positions_angstrom": [[4.136, 7.156, 6.396], [7.694, 9.662, 12.096], [3.234, 0.313, 11.768], [8.192, 3.64, 8.715], [0.783, 10.255, 6.048], [3.46, 0.611, 9.081], [5.888, 6.121, 8.615], [3.692, 6.226, 11.572], [10.328, 5.417, 7.993], [1.398, 2.364, 6.542], [1.23, 7.497, 5.968], [4.458, 9.837, 16.211], [0.788, 7.462, 17.241], [1.045, 3.868, 6.118], [2.596, 3.22, 14.945], [9.166, 0.664, 8.914], [3.33, 0.616, 7.473], [4.938, 7.411, 9.012], [4.916, 5.955, 12.613], [4.761, 0.127, 6.934], [8.307, 2.01, 13.84], [5.914, 4.513, 10.704], [5.347, 4.935, 7.593], [1.374, 9.0, 11.588], [4.253, 4.158, 8.502], [8.208, 3.234, 11.482], [7.31, 9.97, 7.149], [1.325, 6.752, 10.005], [8.794, 7.008, 10.914], [4.71, 5.647, 6.277], [8.938, 3.861, 10.153], [0.608, 2.029, 7.923], [0.932, 1.259, 5.413], [0.992, 0.664, 10.216], [3.703, 7.352, 7.955], [4.524, 2.403, 10.684], [5.804, 9.42, 7.218], [0.954, 0.857, 12.882], [6.321, 5.265, 12.096], [8.168, 1.87, 6.768], [10.486, 1.54, 9.324], [9.794, 10.191, 6.645], [6.789, 4.239, 13.311], [7.708, 8.974, 13.628], [3.349, 4.8, 10.855], [0.265, 6.257, 5.524], [1.03, 7.616, 7.597], [5.348, 8.243, 6.15], [2.071, 10.156, 7.067], [5.714, 8.797, 8.721], [7.937, 3.423, 7.141], [10.258, 2.917, 10.127], [8.584, 0.428, 7.392], [1.597, 0.079, 11.577], [4.506, 3.926, 10.124], [1.094, 7.415, 11.48], [6.418, 3.913, 6.964], [10.377, 4.962, 6.431], [2.784, 7.264, 5.54], [4.329, 7.322, 10.509], [7.977, 8.521, 11.016], [9.204, 5.39, 10.446], [7.523, 1.557, 18.69], [0.256, 6.779, 8.762], [8.236, 3.473, 13.085], [7.472, 6.345, 11.864], [2.973, 2.084, 6.844], [9.454, 7.518, 9.399], [0.846, 8.879, 5.197], [6.333, 0.022, 11.923], [8.918, 4.305, 6.186], [5.79, 7.347, 19.911], [3.542, 0.276, 24.739], [10.162, 7.273, 23.275], [6.028, 2.024, 22.975], [8.533, 5.439, 20.615], [6.026, 5.523, 22.982], [7.392, 3.714, 20.401], [9.669, 5.604, 18.982], [4.754, 8.356, 19.162], [2.112, 7.382, 20.798], [6.446, 3.922, 17.299], [0.777, 9.022, 22.983], [9.401, 4.355, 13.779], [0.775, 5.524, 22.988], [0.716, 0.384, 19.387], [3.093, 0.252, 15.992], [2.249, 2.025, 24.367], [3.389, 1.974, 20.66], [8.791, 3.772, 24.744], [8.752, 2.029, 22.779], [4.75, 7.101, 21.186], [2.113, 2.0, 18.923], [3.505, 2.031, 22.783], [9.982, 0.362, 21.139], [10.162, 3.774, 23.272], [3.379, 9.026, 20.619], [4.26, 5.362, 19.006], [0.733, 3.731, 19.304], [8.533, 2.016, 20.567], [6.027, 9.023, 22.98], [10.088, 7.179, 11.998], [9.856, 3.882, 21.063], [3.503, 9.022, 22.786], [3.54, 3.773, 24.741], [8.749, 5.523, 22.787], [2.248, 5.522, 24.372], [0.579, 7.275, 19.357], [5.461, 9.427, 14.998], [8.685, 9.213, 20.764], [2.248, 9.022, 24.37], [2.025, 2.165, 16.621], [8.791, 0.276, 24.734], [8.789, 7.274, 24.745], [7.497, 9.022, 24.368], [9.724, 7.236, 21.058], [10.165, 0.274, 23.267], [6.35, 3.772, 24.793], [3.5, 5.523, 22.785], [7.499, 2.025, 24.364], [3.54, 7.273, 24.74], [4.915, 0.274, 23.269], [6.352, 0.276, 24.793], [1.1, 3.772, 24.799], [3.161, 5.463, 20.664], [7.497, 5.522, 24.37], [9.991, 9.125, 19.218], [1.82, 9.163, 16.971], [1.102, 0.275, 24.793], [1.099, 7.276, 24.803], [6.349, 7.274, 24.796], [7.456, 0.336, 20.902], [4.602, 0.188, 21.125], [0.839, 0.398, 17.239], [4.911, 3.773, 23.268], [8.751, 9.02, 22.785], [2.121, 3.678, 20.826], [1.702, 5.57, 19.167], [0.777, 2.025, 22.98], [4.912, 7.271, 23.269], [7.101, 8.209, 20.274], [5.726, 4.027, 19.187], [3.833, 3.15, 17.133], [0.937, 3.712, 17.305], [0.288, 2.272, 14.966], [4.991, 2.007, 19.325], [9.058, 0.094, 12.221], [6.095, 0.402, 19.066], [2.757, 5.664, 16.789], [6.647, 5.95, 19.615], [4.811, 5.35, 15.573], [6.459, 7.822, 14.495], [7.597, 7.359, 15.852], [10.027, 2.053, 19.223], [9.782, 0.738, 13.921], [5.215, 3.58, 15.846], [2.157, 0.262, 20.811], [9.396, 5.684, 16.235], [2.075, 9.148, 18.907], [5.399, 0.216, 17.2], [0.974, 5.378, 15.026], [4.633, 3.817, 21.102], [2.356, 6.748, 12.322], [1.019, 3.864, 13.94], [4.725, 0.503, 10.579], [3.653, 8.437, 16.597]]}, "structure_after_r2SCAN": {"cell_angstrom": [10.5, 10.5, 30.0], "elements": "Si Si O O Si O O Si O Si Si Si O O O O Si Si O O O O Si O O O O O Si O Si O O O O O Si O Si O Si O O O O O O O O O Si O Si Si Si Si O Si O O O O O Si Si O O O O O O Si O Hf O Hf O O O O O O O O O Hf O Hf Hf O O O O O O Hf Hf O Hf Hf O O O O O O Hf Hf O Hf Hf Hf O O Hf O Hf O O Hf O Hf O O Hf Hf O Hf O O O O O O Hf O O O O Hf O Hf O O O O O Te Sr O O Te O O Te Te O Sr O O O O O Te Te O", "tags": "0110000100011010001011010101101001010110101110000001011100011110110101012221211111212112122112121111211222211121222122222222121122211122112211111111111111111111111111", "positions_angstrom": [[4.136, 7.156, 6.396], [7.701, 9.677, 12.051], [3.264, 0.273, 11.731], [8.192, 3.64, 8.715], [0.783, 10.255, 6.048], [3.46, 0.611, 9.081], [5.888, 6.121, 8.615], [3.685, 6.231, 11.556], [10.328, 5.417, 7.993], [1.398, 2.364, 6.542], [1.23, 7.497, 5.968], [4.261, 9.915, 16.011], [0.592, 7.524, 17.045], [1.045, 3.868, 6.118], [2.458, 3.331, 14.786], [9.166, 0.664, 8.914], [3.33, 0.616, 7.473], [4.938, 7.411, 9.012], [4.902, 5.945, 12.596], [4.761, 0.127, 6.934], [8.252, 1.941, 13.781], [5.898, 4.515, 10.684], [5.347, 4.935, 7.593], [1.374, 8.996, 11.563], [4.253, 4.158, 8.502], [8.151, 3.167, 11.432], [7.31, 9.97, 7.149], [1.322, 6.738, 10.001], [8.794, 6.981, 10.932], [4.71, 5.647, 6.277], [8.926, 3.838, 10.153], [0.608, 2.029, 7.923], [0.932, 1.259, 5.413], [1.021, 0.659, 10.182], [3.703, 7.352, 7.955], [4.482, 2.413, 10.703], [5.804, 9.42, 7.218], [0.961, 0.837, 12.836], [6.298, 5.248, 12.085], [8.168, 1.87, 6.768], [10.49, 1.535, 9.322], [9.794, 10.191, 6.645], [6.719, 4.173, 13.275], [7.7, 9.053, 13.617], [3.33, 4.807, 10.847], [0.265, 6.257, 5.524], [1.03, 7.616, 7.597], [5.348, 8.243, 6.15], [2.071, 10.156, 7.067], [5.714, 8.797, 8.721], [7.937, 3.423, 7.141], [10.256, 2.904, 10.141], [8.584, 0.428, 7.392], [1.624, 0.07, 11.541], [4.485, 3.927, 10.122], [1.093, 7.414, 11.468], [6.418, 3.913, 6.964], [10.377, 4.962, 6.431], [2.784, 7.264, 5.54], [4.323, 7.33, 10.505], [7.959, 8.479, 11.029], [9.186, 5.356, 10.49], [7.279, 1.659, 18.52], [0.256, 6.779, 8.762], [8.153, 3.397, 13.032], [7.47, 6.316, 11.902], [2.973, 2.084, 6.844], [9.445, 7.481, 9.412], [0.846, 8.879, 5.197], [6.35, 0.038, 11.885], [8.918, 4.305, 6.186], [5.576, 7.4, 19.7], [3.319, 0.334, 24.531], [9.939, 7.331, 23.068], [5.805, 2.082, 22.768], [8.328, 5.512, 20.41], [5.802, 5.581, 22.775], [7.184, 3.783, 20.229], [9.458, 5.678, 18.774], [4.542, 8.405, 18.948], [1.903, 7.451, 20.592], [6.224, 3.949, 17.135], [0.553, 9.08, 22.775], [9.308, 4.316, 13.697], [0.551, 5.582, 22.781], [0.507, 0.441, 19.17], [2.896, 0.324, 15.764], [2.026, 2.082, 24.16], [3.157, 2.031, 20.453], [8.567, 3.83, 24.536], [8.528, 2.087, 22.572], [4.542, 7.159, 20.981], [1.902, 2.054, 18.729], [3.281, 2.089, 22.576], [9.774, 0.416, 20.931], [9.938, 3.832, 23.064], [3.165, 9.087, 20.399], [4.058, 5.425, 18.82], [0.516, 3.796, 19.099], [8.317, 2.075, 20.355], [5.803, 9.081, 22.772], [10.094, 7.167, 12.007], [9.643, 3.954, 20.854], [3.279, 9.08, 22.579], [3.317, 3.831, 24.534], [8.525, 5.581, 22.579], [2.025, 5.58, 24.164], [0.374, 7.34, 19.148], [5.352, 9.511, 14.874], [8.471, 9.268, 20.552], [2.024, 9.08, 24.163], [1.835, 2.23, 16.422], [8.567, 0.334, 24.526], [8.566, 7.331, 24.538], [7.274, 9.08, 24.16], [9.527, 7.296, 20.86], [9.942, 0.332, 23.059], [6.126, 3.83, 24.585], [3.276, 5.581, 22.578], [7.276, 2.082, 24.156], [3.316, 7.331, 24.532], [4.691, 0.332, 23.061], [6.128, 0.333, 24.585], [0.876, 3.83, 24.591], [2.945, 5.522, 20.46], [7.274, 5.58, 24.162], [9.783, 9.186, 19.009], [1.613, 9.223, 16.741], [0.878, 0.332, 24.586], [0.876, 7.334, 24.595], [6.126, 7.332, 24.588], [7.254, 0.387, 20.706], [4.397, 0.232, 20.911], [0.644, 0.46, 17.036], [4.688, 3.831, 23.06], [8.528, 9.078, 22.577], [1.902, 3.733, 20.626], [1.49, 5.63, 18.975], [0.554, 2.083, 22.772], [4.688, 7.329, 23.062], [6.89, 8.251, 20.083], [5.526, 4.082, 19.015], [3.635, 3.194, 16.97], [0.728, 3.772, 17.109], [0.215, 2.306, 14.79], [4.782, 2.057, 19.166], [9.084, 0.089, 12.142], [5.877, 0.472, 18.867], [2.598, 5.725, 16.611], [6.434, 6.0, 19.432], [4.648, 5.374, 15.429], [6.392, 7.93, 14.404], [7.457, 7.464, 15.809], [9.814, 2.109, 19.018], [9.777, 0.726, 13.842], [5.014, 3.606, 15.682], [1.943, 0.316, 20.614], [9.291, 5.75, 16.05], [1.881, 9.22, 18.685], [5.123, 0.323, 17.05], [0.857, 5.457, 14.816], [4.41, 3.884, 20.904], [2.357, 6.761, 12.312], [0.909, 3.947, 13.746], [4.738, 0.528, 10.541], [3.457, 8.518, 16.389]]}, "run_times": ["melt and quench of 2 cells with the learned potential PET-MAD, 64 runs (166 atoms): 2,461 to 4,590 s each on 4 vCPUs (AMD EPYC, Intel Xeon).", "r²SCAN relaxation, 128 runs (166 atoms): 135 to 1,340 s each on 16 vCPUs (AMD EPYC, Intel Xeon).", "HSE06 single point, 3 runs (166 atoms): 553 to 999 s each on 16 vCPUs (AMD EPYC, Intel Xeon)."]}